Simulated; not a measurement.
{"formula": "SO3", "space_group": "Ama2", "property": "spin–orbit splittings at the band edges", "method": {"name": "r²SCAN with spin–orbit coupling", "program": "dft", "known_error": "In our tests on 11 semiconductors with no atom heavier than tellurium, r²SCAN's split-off energies were typically 5% under the measured ones (in Carrier and Wei, arXiv:cond-mat/0403409), while its gaps are usually too narrow, and its spin splittings have had only one test against measurement (Sakano et al., arXiv:1205.3005)."}, "notes": ["The bands, and so the gap, were made self-consistent with spin–orbit coupling, with no atom moved.", "Coordinates of k are in the reciprocal axes of the conventional cell.", "The remaining notes are on the crystal's structure and ground state.", "The gap in r²SCAN+rVV10 is typically 20 to 30% too narrow, by our tests."], "structure": {"cell": {"a": 4.78, "b": 8.93, "c": 4.71}, "sites": [["S", "4b", 0.25, 0.0951, 0], ["O", "4a", 0, 0, 0.1497], ["O", "4b", 0.25, 0.075, 0.7039], ["O", "4b", 0.25, 0.235, 0.1385]], "relaxed_in": "r²SCAN+rVV10", "starting_structure": "a calculated one from the Open Quantum Materials Database"}, "values": {"r²SCAN_gap_without_the_coupling_eV": 5.3, "r²SCAN_gap_with_the_coupling_eV": 5.3, "valence_top_at": "near k = (0, 0.92, 0.03)", "conduction_bottom_at": "Γ", "valence_spin_splitting_meV": 1, "valence_spin_splitting_coefficient_α_eV_Å": "under 0.05", "conduction_spin_splitting_meV": 0, "conduction_spin_splitting_coefficient_α_eV_Å": "under 0.05"}, "ground_state": {"method": "r²SCAN+rVV10", "program": "dft", "energy_above_hull_meV_per_atom": 34, "magnetic_order": "none"}, "notes_on_the_results": {"notes": ["Without the coupling, neither edge is a threefold level that lies clear of the other bands, so no split-off energy is given.", "Spins at the valence edge: the band's two branches lie within 1 meV of each other. Near the zone-boundary point k = (0, 1, 0) they have no splitting that is linear in k, or one with a coefficient under 0.05 eV Å. The fit gives about 0.005, which is too small to be resolved here.", "Spins at the conduction edge: the band's two branches lie within 1 meV of each other. Near Γ they have no splitting that is linear in k, or one with a coefficient under 0.05 eV Å. The fit gives about 0.007, which is too small to be resolved here.", "The remaining notes are on the crystal's structure and ground state.", "The crystal lies 34 meV per atom above another structure of this formula, a measured one (COD 9010982) in space group P2_1/c."]}, "run_times": {"this_property": ["r²SCAN single point, 2 runs (8 atoms): 6 s (96 k-points) and 10 s (448 k-points) on 4 vCPUs (AMD EPYC).", "r²SCAN single point with band energies, 2 runs (8 atoms, 96 k-points): 8 s (bands at 34 k-points) and 11 s (bands at 122 k-points) on 4 vCPUs (AMD EPYC).", "r²SCAN+SOC single point with band energies (8 atoms, 96 k-points, with a search for the band edges over many further k-points): 9 s on 16 vCPUs (AMD EPYC).", "Together these used 4.7 vCPU-minutes."]}}